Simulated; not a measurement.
{"material": "GaSe-type InS on ZrSe₂, antiparallel", "series": ["One layer on ZrSe₂, antiparallel, on a common lattice: the upper layer changes", "GaSe-type InS on one layer, antiparallel, on a common lattice: the lower layer changes"], "method": "Plane-wave PAW DFT in VASP, with static nuclei and a dipole correction, for a free-standing stack. It's relaxed in r²SCAN+rVV10 at 380 eV and 12×12 k-points, and again in each of rev-vdW-DF2, optB86b-vdW and LDA, on that method's own lattice. The layers are strained to one lattice, at which their tensions cancel, so there is no moiré. HSE06-D3(BJ) gives single points on the r²SCAN+rVV10 structures, at 350 eV and 9×9 k-points. Levels are generalised Kohn–Sham ones, on the mesh and the lines of symmetry, or for HSE06 on its mesh and at the main method's edges and valleys. Spin–orbit coupling is left out unless it's named, and starts with spin were tried in r²SCAN+rVV10. Each layer's type of structure is assumed, and it may never have been made in that form. The whole upper layer is shifted along the cell's long diagonal, and at each shift only its mean place in the plane is held. Each stacking keeps its symmetry, which in the hollows is threefold. Barriers and stresses are read from a Fourier series through those energies and slopes. Real bilayers switch by moving their walls, so the barrier gives no coercive field. The FFT grids are set by hand, so that compared runs share them, and VASP warns wherever one is under its accurate size.", "definitions": "In the eclipsed stacking the facing anions lie over each other, and the hollow ones are a third and two thirds of the cell's long diagonal from it. A stacking's letters are its planes' sites from the bottom, with capitals for the anions and a space between layers. Two layers are parallel if the sites run the same way from the first plane of each to its second. The binding energy is against the layers alone on the same lattice, per area of one interface, and a spacing is between the facing planes of atoms. The potential's step is the electrostatic potential in the vacuum above less that below, and so is positive where the dipole points up. An electron's vacuum level is that much higher below than above. The polarisation is the dipole per area, which is ε₀ times the step. The moved electrons are those that cross the middle of a gap as the layers are put together.", "known_errors": ["Against measurements, r²SCAN+rVV10's mean absolute error, as a share of their mean, is 16% for the steps of BN's and four dichalcogenides' parallel stacks of 2 to 6 layers (chiefly Wang et al., arXiv:2108.07659, and Cao et al., arXiv:2407.20303; 14 values, mostly too low; 18% in changes between like cases, with 13 of 16 the right way; mark met); 2.8% for a BN bilayer's steps up to 1.7 GPa (arXiv:2609.30491; 5 values, mostly too high; 13% in changes between like cases, with 10 of 10 the right way; mark met); 6% for the splittings at K between the layers of WSe₂ (2 values; 36% in changes between like cases, with 1 of 1 the right way; mark met); 7% for bilayers' shear modes (10 values, mostly too low; 29% in changes between like cases, with 4 of 4 the right way; mark met); 6% for their breathing modes (7 values, mostly too low; 48% in changes between like cases, with 5 of 5 the right way; mark met); 51% for a shear wall's width in WS₂ (Weston et al., arXiv:1911.12664, who don't define it; 1 value, too high; mark missed); 0.3% for hexagonal layers' lattice constants, against their bulk crystals' (11 values, mostly too high; 2.2% in changes between like cases, with 53 of 53 the right way; mark met); 1.6% for the distances between layers' middles, against their bulk crystals' (13 values, mostly too high; 3.4% in changes between like cases, with 67 of 67 the right way; mark met). The marks are our own, and were set beforehand.", "Barriers and binding energies weren't checked against measurements. In an early sample of these bilayers, the bridge's energy differs from the RPA's by 6% (40 cases, and 30% at worst) in r²SCAN+rVV10, and by 77% (40 cases, mostly above, and 124% at worst) in HSE06-D3(BJ). Neither the RPA nor HSE06-D3(BJ) has its own spacings, on which that energy depends steeply.", "The LDA has no long-range dispersion. Its binding energies in an early sample of bilayers differ from r²SCAN+rVV10's by 34% (144 cases, mostly below, and 50% at worst).", "In an early sample, Quantum ESPRESSO differs from VASP by 7% (47 cases, mostly below, and at worst −9.9 against +1.9 mV) in the step, and 11% (56 cases, mostly below, and 18% at worst) in the bridge's energy. Each such percentage is the sum of the differences' sizes over the sum of the values'. A later case can differ by more than the sample's worst.", "A Janus layer's own step differs between the codes through Quantum ESPRESSO's potentials, which were made for PBE. In one MoSSe layer its step is 11% under VASP's with PseudoDojo's and 5% over with SG15's, while harder potentials move VASP's by under 2%.", "Band edges and gaps weren't checked against measurements. These methods' gaps, HSE06's included, are usually under a free layer's quasiparticle gap."], "layers_from_the_bottom": [{"layer": "ZrSe₂", "structure": "octahedral (T)", "r²SCAN+rVV10": {"own_lattice_constant_A": 3.791, "strain_percent": 0.86, "size_of_its_own_step_V": 0.0}}, {"layer": "GaSe-type InS", "structure": "of GaSe's type", "r²SCAN+rVV10": {"own_lattice_constant_A": 3.856, "strain_percent": -0.83, "size_of_its_own_step_V": 0.0}}], "symmetry": "The two hollow stackings aren't related by symmetry, so they can differ in energy, and their dipoles needn't be opposite.", "lattice_constant_A": {"r²SCAN+rVV10": 3.824, "rev-vdW-DF2": 3.823, "optB86b-vdW": 3.814, "LDA": 3.757}, "binding_energy_in_the_lower_hollow_meV_per_A2": {"r²SCAN+rVV10": 16.01, "LDA": 11.36}, "stackings": {"first hollow": {"sites": "AbC AccA", "spacing_A": {"r²SCAN+rVV10": 3.083, "rev-vdW-DF2": 2.997, "optB86b-vdW": 3.0, "LDA": 2.855}, "potential's_step_mV": {"r²SCAN+rVV10": -17.8, "rev-vdW-DF2": -27.7, "optB86b-vdW": -24.5, "LDA": -14.8, "HSE06-D3(BJ)": -28.4}, "upward_force_left_on_the_upper_layer_eV_per_A_per_cell": {"HSE06-D3(BJ)": -0.102}, "electrons_moved_up_1e12_per_cm2": {"r²SCAN+rVV10": [0.48]}, "shear_mode_of_rigid_layers_per_cm": {"r²SCAN+rVV10": 14.8, "rev-vdW-DF2": 14.9, "optB86b-vdW": 15.0, "LDA": 16.0}, "breathing_mode_of_rigid_layers_per_cm": {"r²SCAN+rVV10": 29.2, "rev-vdW-DF2": 30.2, "optB86b-vdW": 30.1, "LDA": 32.8}, "gap_eV": {"r²SCAN+rVV10": 0.929, "rev-vdW-DF2": 0.569, "rev-vdW-DF2 with spin–orbit coupling": 0.414, "optB86b-vdW": 0.555, "LDA": 0.396, "HSE06": 1.297}, "valence_and_conduction_edges_against_the_vacuum_above_eV": {"r²SCAN+rVV10": [-6.1, -5.17], "rev-vdW-DF2": [-5.912, -5.343], "rev-vdW-DF2 with spin–orbit coupling": [-5.754, -5.34], "optB86b-vdW": [-5.859, -5.304], "LDA": [-5.816, -5.42], "HSE06": [-6.308, -5.011]}, "their_places": {"r²SCAN+rVV10": ["Γ, with 100% and 0% on the layers from the bottom", "M, with 99% and 1% on the layers from the bottom"], "rev-vdW-DF2 with spin–orbit coupling": ["Γ, with 100% and 0% on the layers from the bottom", "M, with 99% and 1% on the layers from the bottom"], "HSE06": ["Γ, with 100% and 0% on the layers from the bottom", "M, with 99% and 1% on the layers from the bottom"]}}, "second hollow": {"sites": "AbC BaaB", "energy_over_the_first_hollow_meV_per_cell": {"r²SCAN+rVV10": 12.49, "optB86b-vdW": 13.08, "LDA": 20.64, "HSE06-D3(BJ)": 14.21}, "spacing_A": {"r²SCAN+rVV10": 3.131, "rev-vdW-DF2": 3.049, "optB86b-vdW": 3.053, "LDA": 2.93}, "potential's_step_mV": {"r²SCAN+rVV10": -54.2, "rev-vdW-DF2": -86.8, "optB86b-vdW": -82.9, "LDA": -97.2, "HSE06-D3(BJ)": -54.4}, "upward_force_left_on_the_upper_layer_eV_per_A_per_cell": {"HSE06-D3(BJ)": -0.098}, "electrons_moved_up_1e12_per_cm2": {"r²SCAN+rVV10": [1.57]}, "shear_mode_of_rigid_layers_per_cm": {"r²SCAN+rVV10": 12.5, "rev-vdW-DF2": 12.3, "optB86b-vdW": 12.4, "LDA": 11.7}, "breathing_mode_of_rigid_layers_per_cm": {"r²SCAN+rVV10": 27.8, "rev-vdW-DF2": 28.2, "optB86b-vdW": 28.2, "LDA": 28.9}, "gap_eV": {"r²SCAN+rVV10": 0.928, "rev-vdW-DF2": 0.567, "rev-vdW-DF2 with spin–orbit coupling": 0.411, "optB86b-vdW": 0.552, "LDA": 0.392, "HSE06": 1.297}, "valence_and_conduction_edges_against_the_vacuum_above_eV": {"r²SCAN+rVV10": [-6.126, -5.199], "rev-vdW-DF2": [-5.959, -5.392], "rev-vdW-DF2 with spin–orbit coupling": [-5.801, -5.39], "optB86b-vdW": [-5.906, -5.354], "LDA": [-5.88, -5.488], "HSE06": [-6.326, -5.028]}, "their_places": {"r²SCAN+rVV10": ["Γ, with 100% and 0% on the layers from the bottom", "M, with 99% and 1% on the layers from the bottom"], "rev-vdW-DF2 with spin–orbit coupling": ["Γ, with 100% and 0% on the layers from the bottom", "M, with 99% and 1% on the layers from the bottom"], "HSE06": ["Γ, with 100% and 0% on the layers from the bottom", "M, with 99% and 1% on the layers from the bottom"]}}, "bridge": {"sites": "midway between the hollows", "energy_over_the_first_hollow_meV_per_cell": {"r²SCAN+rVV10": 21.03, "LDA": 24.64, "HSE06-D3(BJ)": 29.69}, "spacing_A": {"r²SCAN+rVV10": 3.209, "LDA": 2.993}, "potential's_step_mV": {"r²SCAN+rVV10": -7.4, "LDA": -13.1, "HSE06-D3(BJ)": -14.5}, "upward_force_left_on_the_upper_layer_eV_per_A_per_cell": {"HSE06-D3(BJ)": -0.096}}, "eclipsed": {"sites": "AbC CbbC", "energy_over_the_first_hollow_meV_per_cell": {"r²SCAN+rVV10": 79.38, "optB86b-vdW": 80.89, "LDA": 72.89, "HSE06-D3(BJ)": 121.61}, "spacing_A": {"r²SCAN+rVV10": 3.714, "rev-vdW-DF2": 3.603, "optB86b-vdW": 3.601, "LDA": 3.503}, "potential's_step_mV": {"r²SCAN+rVV10": 86.7, "rev-vdW-DF2": 88.8, "optB86b-vdW": 89.3, "LDA": 135.6, "HSE06-D3(BJ)": 73.1}, "upward_force_left_on_the_upper_layer_eV_per_A_per_cell": {"HSE06-D3(BJ)": -0.085}}}, "sliding_between_the_hollows": {"change_in_the_step_from_the_first_to_the_second_mV": {"r²SCAN+rVV10": -36.4, "rev-vdW-DF2": -59.1, "optB86b-vdW": -58.4, "LDA": -82.4, "HSE06-D3(BJ)": -26.1}, "half_the_change_in_polarisation_pC_per_m": {"r²SCAN+rVV10": 0.161, "rev-vdW-DF2": 0.262, "optB86b-vdW": 0.259, "LDA": 0.365, "HSE06-D3(BJ)": 0.115}, "methods_agree_on_that_change's_sign": "yes", "methods_agree_on_the_lower_hollow": "yes", "barrier_from_the_lower_hollow_meV_per_cell": {"r²SCAN+rVV10": 21.7, "LDA": 26.62}, "barrier_from_the_lower_hollow_meV_per_A2": {"r²SCAN+rVV10": 1.713, "LDA": 2.178}, "barrier_from_the_higher_hollow_meV_per_cell": {"r²SCAN+rVV10": 9.21, "LDA": 5.98}, "largest_shear_stress_out_of_the_lower_hollow_MPa": {"r²SCAN+rVV10": 344.0, "optB86b-vdW": 350.0, "LDA": 409.0}}, "r²SCAN+rVV10_along_the_long_diagonal": {"shift_from_the_eclipsed_stacking_A": [0.0, 1.104, 2.208, 2.76, 3.312, 3.864, 4.416, 5.519], "energy_meV_per_cell": [79.38, 50.16, 0.0, 10.41, 21.03, 18.78, 12.49, 52.59], "spacing_A": [3.714, 3.435, 3.083, 3.143, 3.209, 3.186, 3.131, 3.452], "potential's_step_mV": [86.7, 53.2, -17.8, -7.9, -7.4, -30.9, -54.2, 44.1]}, "r²SCAN+rVV10_structure_in_the_first_hollow": {"cell_A": [[3.3116, -1.912, 0.0], [3.3116, 1.912, 0.0], [0.0, 0.0, 26.0]], "fractional_positions": {"Se": "0.0000 0.0000 0.2806; 0.6667 0.6667 0.4001", "Zr": "0.3333 0.3333 0.3404", "S": "0.0000 0.0000 0.5187; 0.0000 0.0000 0.7184", "In": "0.6667 0.6667 0.5649; 0.6667 0.6667 0.6722"}}, "run_times": ["r²SCAN+rVV10 relaxation in VASP, 15 runs (3 to 7 atoms): 68 to 666 s each on 8 vCPUs (AMD EPYC, Intel Xeon).", "r²SCAN+rVV10 relaxation in VASP, 5 runs (7 atoms): 548 to 964 s each on 16 vCPUs (AMD EPYC, Intel Xeon).", "r²SCAN+rVV10 single point and bands in VASP, 2 runs (7 atoms): 147 to 174 s each on 16 vCPUs (AMD EPYC, Intel Xeon).", "r²SCAN+rVV10 single points in VASP, 2 runs (7 atoms): 760 to 761 s each on 8 vCPUs (AMD EPYC, Intel Xeon).", "rev-vdW-DF2 relaxation in VASP, 19 runs (3 to 7 atoms): 29 to 2,118 s each on 8 vCPUs (AMD EPYC, Intel Xeon).", "rev-vdW-DF2 single point and bands in VASP, 2 runs (7 atoms): 290 s each on 8 vCPUs (AMD EPYC, Intel Xeon).", "rev-vdW-DF2 single point and bands with spin–orbit coupling in VASP, 2 runs (7 atoms): 512 to 691 s each on 16 vCPUs (AMD EPYC, Intel Xeon).", "rev-vdW-DF2 single points in VASP, 2 runs (7 atoms): 262 to 389 s each on 8 vCPUs (AMD EPYC).", "optB86b-vdW relaxation in VASP, 18 runs (3 to 7 atoms): 31 to 669 s each on 8 vCPUs (AMD EPYC, Intel Xeon).", "optB86b-vdW single point and bands in VASP, 2 runs (7 atoms): 262 to 283 s each on 8 vCPUs (AMD EPYC).", "optB86b-vdW single points in VASP, 2 runs (7 atoms): 358 to 389 s each on 8 vCPUs (AMD EPYC).", "LDA relaxation in VASP, 18 runs (3 to 7 atoms): 28 to 828 s each on 8 vCPUs (AMD EPYC, Intel Xeon).", "LDA single point and bands in VASP, 2 runs (7 atoms): 175 to 269 s each on 8 vCPUs (AMD EPYC).", "LDA single points in VASP, 2 runs (7 atoms): 246 to 354 s each on 8 vCPUs (AMD EPYC, Intel Xeon).", "HSE06-D3(BJ) single point in VASP, 4 runs (7 atoms): 919 to 2,012 s each on 32 vCPUs (AMD EPYC).", "r²SCAN+rVV10 single points with spin in VASP, 2 runs (7 atoms): 370 to 516 s each on 8 vCPUs (AMD EPYC).", "r²SCAN+rVV10 single points of the layers, together and alone, in VASP, 2 runs (7 atoms): 263 to 271 s each on 8 vCPUs (AMD EPYC, Intel Xeon).", "r²SCAN+rVV10 relaxation in VASP (7 atoms): 401 s on 32 vCPUs (AMD EPYC)."]}